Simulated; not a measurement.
{"formula": "Sr2ZnPdO5", "space_group": "Cmc2_1", "property": "point defect", "of": {"defect": "F on O's site", "site": ["O", "4a", 0, 0.358, 0.678]}, "method": {"name": "HSE06 supercell at one k-point, with the atoms held where r²SCAN left them after a search in PBEsol, and corrected for its size", "program": "VASP 6.6.1, with our DFT code for the band gap and the permittivities, and pydefect 0.10.1 for the correction"}, "notes": ["Only the nearest neighbours are listed, so longer bonds may be left out.", "The remaining notes are on the crystal's structure and ground state.", "The gap of an oxide of Zn, Cd, In or tetravalent Sn in r²SCAN is often half the real one."], "caution": "Some of these results are doubtful; see the notes after them.", "values": {"host_band_gap_eV": 1.92, "stable_charges": [1, 0], "transition_levels": [{"charges": "+1/0", "above_valence_band_eV": 1.14, "below_conduction_band_eV": 0.77}]}, "structure": {"cell": {"a": 3.28, "b": 14.184, "c": 10.296}, "sites": [["Sr", "4a", 0, 0.0998, 0], ["Sr", "4a", 0, 0.1297, 0.3717], ["Zn", "4a", 0, 0.4496, 0.2193], ["Pd", "4a", 0, 0.2174, 0.6521], ["O", "4a", 0, 0.0723, 0.6232], ["O", "4a", 0, 0.2745, 0.0289], ["O", "4a", 0, 0.2989, 0.2735], ["O", "4a", 0, 0.358, 0.678], ["O", "4a", 0, 0.4989, 0.3881]], "relaxed_in": "r²SCAN", "starting_structure": "a calculated one from the Alexandria database"}, "ground_state": {"method": "r²SCAN", "program": "our DFT code", "energy_above_hull_meV_per_atom": 63, "magnetic_order": "none"}, "notes_on_the_results": {"notes": ["Charges from +1 to −1 were calculated, in a supercell of 90 atoms whose images lie 10.3 Å apart. There, at one mean-value k-point, away from Γ, VASP relaxed twelve defect structures with PBEsol, and then, with r²SCAN, the best at each charge that the defect held. A relaxation stops, often at its first step in the second functional, once it is predicted to gain under 4 meV more in the first or 8 meV in the second, and that gain is counted. One that runs out of steps may have up to 50 meV left. The size correction (after Kumagai and Oba) uses a static permittivity of 12.5 to 17.6 by axis. Of three sites it is on the one that is lowest at a charge of +1, by 0.46 and 0.74 eV in PBEsol. Its other charges were started only there, and on another site its levels may differ. Of the five sites that O has, only three were calculated.", "VASP then ran HSE06 on two of the defect's structures and on the perfect cell, with the atoms held. Those are the states that were stable in r²SCAN or might become so, and the hybrid hasn't tested any other charge. The valence-band top is the perfect cell's highest level, moved by r²SCAN's step from its k-point to the true top, and the gap of 1.9 eV is HSE06's by our DFT code.", "As the Fermi level rises through the gap, the defect's charge goes from +1 to 0. (+1/0) lies 1.14 eV above the valence-band top and 0.77 eV below the conduction-band bottom. No negative state was found to be stable in the gap.", "Counting from the valence-band top, the study from r²SCAN's energies, in the same gap, has (+1/0) at 1.32 eV.", "At a charge of +1, it has 1 Pd at 2.11 Å and 4 Sr at 2.59 to 2.68 Å, where O had 1 Pd at 2.01 Å and 4 Sr at 2.53 to 2.59 Å. At a charge of 0, with one unpaired electron and 86% of the atoms' spin on one Pd and one O, it has 1 Zn at 2.35 Å, 1 Pd at 2.49 Å, 4 Sr at 2.52 to 2.68 Å and 1 O at 2.77 Å, where O had 1 Pd at 2.01 Å, 4 Sr at 2.53 to 2.59 Å and 1 O at 2.97 Å, and lies 0.4 Å off the site.", "Not every starting structure settled in the search for a distortion that traps an electron at a charge of +1, so a lower state at a charge of 0 may have been missed."], "on_the_method": {"known_error": "Twenty donors' levels were 0.13 eV from measured ones on average, but the eight deeper than 0.1 eV were 0.3 off and the worst 1.2."}}, "run_times": {"this_property": ["Our DFT code, r²SCAN single point (18 atoms, 81 k-points): 49 s on 4 vCPUs (Intel Xeon).", "Our DFT code, HSE06 single point with band energies (18 atoms, 80 k-points, bands at 4 k-points): 2.2 min on 16 vCPUs (AMD EPYC).", "Our DFT code, r²SCAN single point with band energies (18 atoms, 80 k-points, bands at 4 k-points): 23 s on 4 vCPUs (Intel Xeon).", "Our DFT code, r²SCAN DFPT Γ-point phonons, permittivity and Born charges with their ground state (18 atoms, 120 k-points, further k-points of its own for the field's response): 76 s on 16 vCPUs (AMD EPYC).", "pydefect, finite-size charge corrections, 15 runs: 2 to 3 s each on 4 vCPUs, summing to 34 s.", "Its runs, timed or not, include those on the perfect crystal, and the semilocal search for the defect's structures."]}}